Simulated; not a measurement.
{"formula": "Nb3InBi5", "space_group": "P6/mmm", "property": "plasma frequency and Fermi velocity", "method": {"name": "r²SCAN+rVV10", "program": "The DFT code and BoltzTraP2 26.3.1", "known_error": "In our tests on 28 metals, its plasma frequencies missed the measured ones by 13% in the median and were mostly too high, most of all in the magnets Fe and FeSn, at 1.7 and 2.6 times the measured."}, "notes": ["BoltzTraP2 interpolated the bands from 1100 irreducible k-points. The sums over the Fermi surface are at 300 K, without spin–orbit coupling. The plasma frequency is Drude's, unscreened. All electrons are taken to have one mean free path λ, which isn't calculated. Correlations that make electrons heavier are left out."], "values": {"plasma_frequency_eV": 3.02, "rms_fermi_velocity_1e5_m_per_s": 3.95, "resistivity_times_mean_free_path_1e-16_ohm_m2": 23.9, "lowest_plasma_frequency_eV": 2.15, "highest_plasma_frequency_eV": 3.37, "resistivity_times_mean_free_path_along_best_axis_1e-16_ohm_m2": 20.1, "resistivity_times_mean_free_path_along_worst_axis_1e-16_ohm_m2": 39.0}, "structure": {"cell": {"a": 5.797, "c": 8.863}, "sites": [["Nb", "3f", 0.5, 0, 0], ["In", "1b", 0, 0, 0.5], ["Bi", "1a", 0, 0, 0], ["Bi", "4h", "1/3", "2/3", 0.2826]], "relaxed_in": "r²SCAN+rVV10", "starting_structure": "a calculated one from the Open Quantum Materials Database"}, "ground_state": {"method": "r²SCAN+rVV10", "program": "dft", "energy_above_hull_meV_per_atom": 99, "magnetic_order": "none"}, "notes_on_the_results": {"notes": ["The plasma frequency is 3.37 eV in the ab plane and 2.15 along c, with a root mean square of 3.02. On their own k-mesh, these sums have 0.64 states per eV and atom at the Fermi level.", "The resistivity times λ is 20.1 × 10⁻¹⁶ Ω m² in the ab plane and 39.0 along c, with a harmonic mean of 23.9."]}, "run_times": {"this_property": ["r²SCAN+rVV10 single point with band energies (9 atoms, 245 k-points, bands at 40 k-points): 17 s on 4 vCPUs (AMD EPYC).", "r²SCAN+rVV10 single point with band energies, 8 runs (9 atoms, 245 k-points): from 9 s (bands at 95 k-points) to 28 s (bands at 1,100 k-points) on 16 vCPUs (AMD EPYC), summing to 2.0 min.", "BoltzTraP2, band interpolation and Boltzmann transport, 5 runs (9 atoms, 5 bands): from 3 s (40 irreducible k-points) to 10 s (1,100 irreducible k-points) on 4 vCPUs (Intel Xeon), summing to 26 s.", "Together these used 35 vCPU-minutes."]}}